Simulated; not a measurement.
{"formula": "Tl2CeYS4", "space_group": "P2/m", "property": "magnetic ordering temperature, exchange couplings and magnons", "method": {"name": "r²SCAN linear response, with a classical Monte Carlo", "program": "The DFT code and UppASD 6.0.2", "known_error": "Our tests had too few crystals with such spins to give its error."}, "notes": ["These values belong to the calculated collinear order, which may well not be the real one, and another order would have others.", "The spins are turned slightly, with all the electrons free to relax, and the energy is mapped on E = −Σ J e·e over pairs of unit vectors, so a positive J favours parallel spins.", "The response is on a k-mesh of 128 points, with 92 empty bands and a smearing of 0.05 eV.", "The Curie–Weiss temperature is much rougher than an ordering temperature, and can have the wrong sign where couplings compete.", "With the same couplings, quantum spins S would have mean-field and Curie–Weiss temperatures (S + 1)/S times as large as these classical ones.", "The remaining notes are on the crystal's structure and ground state.", "r²SCAN leaves the 4f electron of trivalent Ce at the Fermi level, which can make an insulator a metal. A partly filled 4f shell has several states in r²SCAN, and a calculation can end in one that is up to 0.1 eV per atom above the lowest.", "With spin–orbit coupling a gap in r²SCAN+rVV10 is usually too narrow, so it needn't be nearer the real one than the gap without.", "r²SCAN+rVV10 can choose the wrong magnetic order, or give one to a crystal that really has none."], "caution": "Some of these results are doubtful; see the notes after them.", "structure": {"cell": {"a": 7.099, "b": 4.091, "c": 7.785, "beta": 107.59}, "sites": [["Tl", "1a", 0, 0, 0], ["Tl", "1e", 0.5, 0.5, 0], ["Ce", "1f", 0, 0.5, 0.5], ["Y", "1g", 0.5, 0, 0.5], ["S", "2m", 0.2443, 0, 0.7049], ["S", "2n", 0.2748, 0.5, 0.2986]], "relaxed_in": "r²SCAN+rVV10", "starting_structure": "a calculated one from the Alexandria database"}, "values": {"curie_temperature_K": null}, "ground_state": {"method": "r²SCAN+rVV10", "program": "dft", "energy_above_hull_meV_per_atom": 6, "magnetic_order": "ferromagnetic", "kind_of_order_is_decided_in_this_method": false}, "notes_on_the_results": {"notes": ["Because of the f moments of Ce, none of the figures below is given as a value.", "In this calculation it is an insulator. Its spins are Ce 1.00 μB, with what they induce around them. Spin–orbit coupling is left out, and the functional describes the f moments of Ce badly, so what follows may be far from the truth.", "The chief couplings in meV, each with the first atom's number of such neighbours: Ce–Ce +0.16 (2 at 4.09 Å), +0.02 (2 at 7.10 Å), −0.01 (2 at 7.79 Å), +0.06 (4 at 8.19 Å), −0.01 (2 at 8.19 Å).", "All of one atom's couplings add up to: Ce +0.55 meV. The model fades them out between 7 and 14 Å, and each sum is of the faded ones, though the chief couplings are given whole.", "Cooled in UppASD, the model ends in another collinear order, 0.03 meV per spin below this order. That gain is 8.9% of the cooled state's energy. In that state the Ce–Ce pairs at 7.79 Å that are parallel in this order have a mean cosine of −1.00, and the Ce–Ce pairs at 8.80 Å that are parallel in this order have a mean cosine of −1.00.", "In a classical Monte Carlo (UppASD) the cooled state orders at 1.5 K, against 2.3 K in mean field. That state isn't the collinear order that was calculated. The Curie–Weiss temperature is +2.1 K for these classical spins.", "In our tests this response put near neighbours' couplings up to about 4 meV too far in favour of the order that it started from. With couplings as weak as these, that can decide whether the order is stable, and raise its temperature and its magnons' energies and speeds.", "The remaining notes are on the crystal's structure and ground state.", "The magnetic order is undecided, since the states that were compared may fill their orbitals differently.", "Beside the open 4f shell of trivalent Ce, the gap in r²SCAN+rVV10 usually opens at the 4f levels, and one of this size was typically a third of HSE06's in our tests."]}, "run_times": {"this_property": ["r²SCAN single point (8 atoms, 72 k-points, spin-polarised, light settings): 1.8 min on 4 vCPUs (Intel Xeon).", "r²SCAN single point with exchange couplings (8 atoms, 128 k-points, spin-polarised): 9.6 min on 16 vCPUs (Intel Xeon).", "UppASD, classical Heisenberg Monte Carlo temperature scan with the model's ground state (1 spin and 22 couplings per cell, supercells of some thousands of spins): 18 s on 16 vCPUs (Intel Xeon).", "Together these used 2.7 vCPU-hours."]}}